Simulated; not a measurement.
{"material": "Pbcn Mo₂C(101) on P6/mmm ThNi₂(0001)", "family": "joints between two conductors", "design": {"substrate": "ThNi2", "film": "Mo2C", "fit": 1}, "method": "One abrupt interface between two stoichiometric slabs in vacuum, at 0 K, with the film strained to the substrate. Indices are on the axes of each space group's standard setting. Each crystal was relaxed beforehand in r²SCAN+rVV10 in VASP. The learned potential PET-MAD ranked its faces and endings, and with D3 chose the arrangement, and but for magnetic metals and some other magnets set the film's thinning and inner displacements and each slab's far face, which DFT holds as they are. r²SCAN+rVV10 in our DFT code (PAW, 480 eV, dipole correction) relaxed up to 6 Å on each side of the interface, and the same atoms of each slab alone, for up to three pairs of endings. The values are those of the pair with the highest work of separation less the cost of its two cuts, which is the potential's less what the bare slabs gain in DFT.", "check_against_measurements": {"summary": "The works were compared with published values for 30 pairs. The 6 pairs of solid elements, whose values rest on estimated surface energies, were 0.27 J/m² off (root mean square), but the 24 of a metal on a carbide, nitride or boride, mostly measured as liquid drops and then raised by 28% (the median by which the solid metals' calculated surface energies exceed their liquids' measured surface tensions), were 1.3 J/m² too high on average, and their differences hardly beat predicting none (1.15 against 1.26 J/m²). The work functions of 41 faces, nearly all of elements, were 0.31 eV off, and 0.11 eV too low on average. Works between other compounds, and the distance, are unchecked. About a fifth of the library was added after this comparison: most of its magnets, ordered alloys and semimetals, every crystal of over 24 atoms, and those with Pr, Nd or a noble gas.", "properties": {"work of separation": {"bar": "missed, with an error in a change of 1.18 J/m², against a bar of 0.45 and 1.44 for predicting no change", "least_change_taken_as_resolved": "1.45 J/m²"}, "contact potential": {"bar": "missed, with an error in a change of 0.41 eV, against a bar of 0.30 and 0.82 for predicting no change", "least_change_taken_as_resolved": "0.45 eV"}}}, "warnings": ["Nothing tests how far the two crystals would react in time, or whether this interface could be grown. Other faces, endings or oxygen contents can give very different values."], "caution": "Some of these results are doubtful; see the notes after them.", "substrate": {"formula": "ThNi2", "space_group": "P6/mmm", "lattice_lengths_A": [4.066, 4.066, 3.759], "face": "(0001)", "cells_in_the_ending": 1, "outer_planes_before_relaxing": "Ni₂, Th at 1.9 Å", "on_the_relaxed_bare_face": "each element's outermost atom lies at a depth of 0.0 Å for Ni and 1.7 Å for Th", "bare_work_function_eV": 4.8}, "film": {"formula": "Mo2C", "space_group": "Pbcn", "lattice_lengths_A": [4.721, 6.046, 5.207], "face": "(101)", "cells_in_the_ending": 1, "outer_planes_before_relaxing": "Mo₂C₂, Mo₂ at 0.6 Å, Mo₂C₂ at 1.9 Å, Mo₂ at 2.3 Å", "on_the_relaxed_bare_face": "each element's outermost atom lies at a depth of 0.0 Å for C and 0.2 Å for Mo", "note": "The lattice lengths are the unstrained crystal's, and the bare levels the strained film's.", "bare_work_function_eV": 4.35}, "fit": "2 cells of Mo₂C(101) on 6 of ThNi₂(0001), with [10-1] along [1-100], in 85.9 Å² and 156 atoms; the film is strained by +0.9% and +0.2% in the plane and −0.4% along its normal", "values": {"work_of_separation_J_per_m2": 4.41, "shortest_distance_across_A": 1.89, "contact_potential_eV": -0.46}, "standard_errors": {"work_of_separation_J_per_m2": 0.04, "contact_potential_eV": 0.15, "shortest_distance_across_A": 0.02}, "definitions": {"work_of_separation_J_per_m2": "The energy to part the interface into two relaxed slabs, with the film still strained.", "shortest_distance_across_A": "The shortest distance between an atom of the substrate and one of the film.", "contact_potential_eV": "The film's work function less the substrate's, on the bare faces that join.", "standard_errors": "Rough allowances for tied endings, a field in a slab, charge in r²SCAN's bands or a semimetal's gap on the k-mesh. They aren't statistical, and leave out the method's own error."}, "search": ["the learned potential PET-MAD, with D3's dispersion, relaxed 48 placings of 6 pairs of endings, and has a work of separation of 4.76 J/m² for this one", "ThNi₂ ends, before relaxing and in one cell of its face, in Ni₂, Th at 1.9 Å", "Mo₂C ends, before relaxing and in one cell of its face, in Mo₂C₂, Mo₂ at 0.6 Å, Mo₂C₂ at 1.9 Å, Mo₂ at 2.3 Å"], "other_endings": ["in the same DFT with Mo₂C ending in Mo, Mo₂C₂ at 1.3 Å, Mo₂ at 1.7 Å, Mo₂C₂ at 3.1 Å (the cut goes through a plane of Mo₂C₂, and leaves it partly filled, with Mo), which ranks 0.03 J/m² behind: contact potential −0.76 eV and work of separation 4.49 J/m², with a bare work function of 4.04 eV for Mo₂C and C–Ni nearest across (its joined cell's furthest atom, of Ni, moved 1.79 Å; less sure, for a rearranged joined cell)", "in the same DFT with Mo₂C ending in MoC₂, Mo₂ at 0.5 Å, Mo₂C₂ at 1.9 Å, Mo₂ at 2.3 Å (the cut goes through a plane of Mo₂C₂, and leaves it partly filled, with MoC₂), which ranks 0.30 J/m² behind: contact potential −0.35 eV and work of separation 4.23 J/m², with a bare work function of 4.46 eV for Mo₂C and C–Ni nearest across (its joined cell's furthest atom, of Ni, moved 1.95 Å; less sure, for a rearranged joined cell)", "another pair of endings ties with the first, in this ranking or in the potential's alone, so its values could have come first"], "bonding": "shortest distance across 1.89 Å (C–Ni, the film's atom first); contacts within 1.17 times their covalent radii and 0.7 Å of both atoms' shortest: C–Ni 7.0 per nm² at 1.89–1.96 Å, Mo–Ni 21.0 per nm² at 2.37–3.05 Å, Mo–Th 1.2 per nm² at 3.21 Å", "structure": {"cell_A": [[0.0, 7.042, 0.0], [-12.197, 0.0, 0.0], [0.0, 0.0, 38.4]], "symbols": "Th Ni Ni Th Ni Ni Th Ni Ni Th Ni Ni Th Ni Ni Th Ni Ni Th Ni Ni Th Ni Ni Th Ni Ni Th Ni Ni Th Ni Ni Th Ni Ni Th Ni Ni Th Ni Ni Th Ni Ni Th Ni Ni Th Ni Ni Th Ni Ni Th Ni Ni Th Ni Ni Th Ni Ni Th Ni Ni Th Ni Ni Th Ni Ni Mo Mo C C Mo Mo Mo Mo C C Mo Mo Mo Mo C C Mo Mo Mo Mo C C Mo Mo Mo Mo C C Mo Mo Mo Mo C C Mo Mo Mo Mo C C Mo Mo Mo Mo C C Mo Mo Mo Mo C C Mo Mo Mo Mo C C Mo Mo Mo Mo C C Mo Mo Mo Mo C C Mo Mo Mo Mo C C Mo Mo Mo Mo C C Mo Mo", "substrate_atoms": 72, "positions_from_the_learned_potential_A": [[-8.13, 7.04, 6.67], [-8.12, 2.34, 8.22], [-6.09, 1.17, 8.21], [-8.14, 7.04, 10.24], [-8.13, 2.35, 12.04], [-6.1, 1.17, 12.04], [-8.13, -0.0, 13.92], [-8.14, 2.5, 16.01], [-6.12, 1.16, 15.65], [-8.04, 0.17, 17.65], [-8.16, 2.62, 18.58], [-6.59, 1.22, 19.97], [-10.16, 3.52, 6.67], [-10.16, 5.86, 8.22], [-8.12, 4.69, 8.21], [-10.17, 3.52, 10.24], [-10.16, 5.87, 12.04], [-8.13, 4.69, 12.04], [-10.16, 3.52, 13.92], [-10.1, 5.83, 16.05], [-8.16, 4.72, 15.22], [-10.58, 3.44, 17.61], [-9.75, 5.53, 19.25], [-8.12, 4.69, 17.51], [-4.06, 7.04, 6.67], [-4.06, 2.34, 8.22], [-2.02, 1.17, 8.21], [-4.07, 7.04, 10.24], [-4.07, 2.35, 12.04], [-2.03, 1.17, 12.04], [-4.07, -0.0, 13.92], [-4.01, 2.31, 15.62], [-2.01, 1.06, 15.73], [-4.25, 0.03, 17.73], [-4.03, 2.09, 19.47], [-2.02, 1.04, 19.87], [-6.09, 3.52, 6.67], [-6.09, 5.86, 8.22], [-4.06, 4.69, 8.21], [-6.11, 3.52, 10.24], [-6.1, 5.87, 12.04], [-4.07, 4.69, 12.04], [-6.1, 3.52, 13.92], [-6.16, 5.81, 15.87], [-4.02, 4.75, 15.76], [-5.77, 3.39, 17.62], [-6.47, 5.52, 19.54], [-4.02, 4.74, 19.17], [-12.19, 7.04, 6.67], [-12.19, 2.34, 8.22], [-10.16, 1.17, 8.21], [-0.01, 7.04, 10.24], [-0.0, 2.35, 12.04], [-10.16, 1.17, 12.04], [0.0, 0.0, 13.92], [-0.01, 2.3, 15.61], [-10.12, 1.15, 15.72], [-11.96, 0.02, 17.89], [-0.05, 2.24, 19.54], [-9.47, 1.18, 19.95], [-2.03, 3.52, 6.67], [-2.02, 5.86, 8.22], [-12.19, 4.69, 8.21], [-2.04, 3.52, 10.24], [-2.03, 5.87, 12.04], [-0.0, 4.69, 12.04], [-2.03, 3.52, 13.92], [-2.0, 5.87, 16.12], [-0.01, 4.75, 15.7], [-2.0, 3.29, 17.5], [-1.98, 5.89, 18.77], [-0.07, 4.86, 19.74], [-8.03, 1.7, 31.59], [-11.13, 1.9, 31.5], [-9.64, 0.42, 31.73], [-11.1, 3.92, 31.44], [-10.95, 5.95, 31.07], [-8.15, 6.15, 30.95], [-9.49, 3.87, 30.06], [-6.46, 3.83, 29.94], [-8.01, 2.37, 29.72], [-6.46, 5.9, 29.73], [-6.42, 0.95, 29.49], [-9.56, 0.9, 29.45], [-8.02, 5.73, 28.28], [-11.06, 5.75, 28.24], [-9.53, 4.28, 28.0], [-11.07, 0.78, 27.96], [-11.09, 2.88, 27.71], [-8.02, 2.84, 27.69], [-9.52, 0.65, 26.54], [-6.47, 0.62, 26.51], [-8.02, 6.23, 26.25], [-6.47, 2.71, 26.25], [-6.47, 4.79, 25.98], [-9.52, 4.77, 25.95], [-8.03, 2.57, 24.84], [-11.1, 2.55, 24.75], [-9.55, 1.11, 24.53], [-11.08, 4.64, 24.52], [-11.1, 6.72, 24.22], [-8.03, 6.72, 24.22], [-9.48, 4.54, 23.14], [-6.5, 4.52, 23.11], [-8.02, 3.04, 22.8], [-6.46, 6.57, 22.78], [-6.47, 1.62, 22.63], [-9.51, 1.57, 22.52], [-8.02, 6.48, 21.35], [-10.95, 6.45, 21.4], [-9.41, 5.03, 21.05], [-11.08, 1.41, 20.91], [-10.84, 3.5, 21.06], [-7.97, 3.55, 20.8], [-1.93, 1.7, 31.59], [-5.03, 1.9, 31.5], [-3.54, 0.42, 31.73], [-5.0, 3.92, 31.44], [-4.85, 5.95, 31.07], [-2.05, 6.15, 30.95], [-3.39, 3.87, 30.06], [-0.36, 3.83, 29.94], [-1.91, 2.37, 29.72], [-0.36, 5.9, 29.73], [-0.32, 0.95, 29.49], [-3.46, 0.9, 29.45], [-1.93, 5.73, 28.28], [-4.96, 5.75, 28.24], [-3.43, 4.28, 28.0], [-4.97, 0.78, 27.96], [-4.99, 2.88, 27.71], [-1.92, 2.84, 27.69], [-3.42, 0.65, 26.54], [-0.37, 0.62, 26.51], [-1.92, 6.23, 26.25], [-0.38, 2.71, 26.25], [-0.37, 4.79, 25.98], [-3.42, 4.77, 25.95], [-1.89, 2.55, 24.75], [-4.96, 2.54, 24.77], [-3.4, 1.11, 24.47], [-4.97, 4.63, 24.53], [-4.95, 6.72, 24.25], [-1.92, 6.68, 24.19], [-3.43, 4.45, 23.09], [-0.33, 4.44, 22.99], [-1.91, 3.02, 22.69], [-0.4, 6.53, 22.71], [-0.38, 1.57, 22.41], [-3.4, 1.5, 22.4], [-1.98, 6.26, 21.34], [-4.96, 6.49, 21.32], [-3.57, 4.95, 21.03], [-5.03, 1.51, 21.01], [-5.22, 3.58, 21.04], [-2.04, 3.55, 20.72]], "relaxed_positions_A": [[-8.13, 7.04, 6.67], [-8.12, 2.34, 8.22], [-6.09, 1.17, 8.21], [-8.14, 7.04, 10.24], [-8.13, 2.35, 12.04], [-6.1, 1.17, 12.04], [-8.13, 0.0, 13.92], [-8.14, 2.53, 16.03], [-6.09, 1.15, 15.65], [-8.0, 0.21, 17.66], [-8.12, 2.66, 18.62], [-6.63, 1.23, 19.99], [-10.16, 3.52, 6.67], [-10.16, 5.86, 8.22], [-8.12, 4.69, 8.21], [-10.17, 3.52, 10.24], [-10.16, 5.87, 12.04], [-8.13, 4.69, 12.04], [-10.16, 3.52, 13.92], [-10.06, 5.87, 16.16], [-8.19, 4.73, 15.25], [-10.53, 3.42, 17.65], [-9.66, 5.52, 19.27], [-8.06, 4.74, 17.55], [-4.06, 7.04, 6.67], [-4.06, 2.34, 8.22], [-2.02, 1.17, 8.21], [-4.07, 7.04, 10.24], [-4.07, 2.35, 12.04], [-2.03, 1.17, 12.04], [-4.07, 0.0, 13.92], [-3.97, 2.3, 15.59], [-2.0, 1.01, 15.74], [-4.16, -0.05, 17.71], [-4.06, 2.03, 19.52], [-2.02, 1.02, 19.78], [-6.09, 3.52, 6.67], [-6.09, 5.86, 8.22], [-4.06, 4.69, 8.21], [-6.11, 3.52, 10.24], [-6.1, 5.87, 12.04], [-4.07, 4.69, 12.04], [-6.1, 3.52, 13.92], [-6.17, 5.82, 15.86], [-4.04, 4.71, 15.75], [-5.76, 3.33, 17.6], [-6.52, 5.5, 19.55], [-4.08, 4.7, 19.21], [-12.19, 7.04, 6.67], [-12.19, 2.34, 8.22], [-10.16, 1.17, 8.21], [-0.01, 7.04, 10.24], [0.0, 2.35, 12.04], [-10.16, 1.17, 12.04], [0.0, 0.0, 13.92], [-0.02, 2.31, 15.64], [-10.14, 1.16, 15.73], [-12.01, -0.03, 17.95], [-0.08, 2.26, 19.6], [-9.44, 1.18, 19.98], [-2.03, 3.52, 6.67], [-2.02, 5.86, 8.22], [-12.19, 4.69, 8.21], [-2.04, 3.52, 10.24], [-2.03, 5.87, 12.04], [0.0, 4.69, 12.04], [-2.03, 3.52, 13.92], [-1.98, 5.8, 16.11], [0.06, 4.73, 15.74], [-2.01, 3.28, 17.56], [-2.01, 5.77, 18.86], [-0.03, 4.84, 19.73], [-8.04, 1.7, 31.65], [-11.14, 1.9, 31.56], [-9.65, 0.41, 31.78], [-11.11, 3.91, 31.5], [-10.96, 5.94, 31.13], [-8.16, 6.15, 31.0], [-9.5, 3.86, 30.11], [-6.47, 3.82, 30.0], [-8.02, 2.37, 29.78], [-6.47, 5.89, 29.78], [-6.43, 0.94, 29.54], [-9.57, 0.9, 29.51], [-8.03, 5.73, 28.33], [-11.07, 5.75, 28.3], [-9.54, 4.28, 28.06], [-11.08, 0.78, 28.01], [-11.1, 2.87, 27.77], [-8.03, 2.84, 27.74], [-9.53, 0.64, 26.6], [-6.48, 0.61, 26.56], [-8.03, 6.22, 26.3], [-6.48, 2.7, 26.3], [-6.48, 4.78, 26.03], [-9.53, 4.76, 26.0], [-8.06, 2.56, 24.9], [-11.11, 2.56, 24.82], [-9.56, 1.1, 24.57], [-11.09, 4.66, 24.57], [-11.13, 6.74, 24.27], [-8.04, 6.69, 24.27], [-9.48, 4.55, 23.21], [-6.5, 4.5, 23.16], [-8.03, 3.05, 22.88], [-6.47, 6.56, 22.82], [-6.49, 1.61, 22.66], [-9.51, 1.56, 22.55], [-8.03, 6.47, 21.4], [-10.97, 6.43, 21.44], [-9.44, 5.03, 21.08], [-11.08, 1.4, 20.9], [-10.85, 3.49, 21.13], [-8.01, 3.54, 20.85], [-1.94, 1.7, 31.65], [-5.04, 1.9, 31.56], [-3.55, 0.41, 31.78], [-5.01, 3.91, 31.5], [-4.86, 5.94, 31.13], [-2.06, 6.15, 31.0], [-3.4, 3.86, 30.11], [-0.38, 3.82, 30.0], [-1.92, 2.37, 29.78], [-0.37, 5.89, 29.78], [-0.33, 0.94, 29.54], [-3.47, 0.9, 29.51], [-1.94, 5.73, 28.33], [-4.97, 5.75, 28.3], [-3.44, 4.28, 28.06], [-4.98, 0.78, 28.01], [-5.0, 2.87, 27.77], [-1.93, 2.84, 27.74], [-3.43, 0.64, 26.6], [-0.38, 0.61, 26.56], [-1.93, 6.22, 26.3], [-0.39, 2.7, 26.3], [-0.38, 4.78, 26.03], [-3.43, 4.76, 26.0], [-1.92, 2.56, 24.81], [-4.97, 2.53, 24.85], [-3.41, 1.11, 24.51], [-4.98, 4.63, 24.58], [-4.97, 6.71, 24.3], [-1.93, 6.68, 24.24], [-3.43, 4.5, 23.14], [-0.36, 4.45, 23.07], [-1.93, 3.04, 22.74], [-0.41, 6.55, 22.74], [-0.4, 1.59, 22.39], [-3.43, 1.53, 22.44], [-1.99, 6.29, 21.35], [-4.97, 6.47, 21.38], [-3.57, 4.94, 21.07], [-5.08, 1.48, 21.05], [-5.24, 3.56, 21.06], [-2.08, 3.53, 20.75]], "largest_force_eV_per_A": 0.063}, "notes_on_the_results": {"warnings": ["The joined cell has rearranged, moving an atom of Ni in ThNi₂ by 2.0 Å, and another search could end elsewhere."]}, "run_times": ["structure search with the learned potential PET-MAD and D3 (156 atoms): 392 s on 16 vCPUs (AMD EPYC).", "r²SCAN+rVV10 relaxation of a slab in our DFT code, 5 runs (72 to 156 atoms): 253 to 4,186 s each on 16 vCPUs (AMD EPYC).", "r²SCAN+rVV10 single point of a slab in our DFT code, 3 runs (156 atoms): 1,277 to 1,629 s each on 60 vCPUs (AMD EPYC).", "r²SCAN+rVV10 single point of a slab in our DFT code (72 atoms): 597 s on 16 vCPUs (AMD EPYC).", "r²SCAN+rVV10 relaxation of a slab in our DFT code, 3 runs (84 atoms): 85 to 473 s each on 16 vCPUs (AMD EPYC, Intel Xeon).", "r²SCAN+rVV10 single point of a slab in our DFT code, 3 runs (84 atoms): 104 to 302 s each on 16 vCPUs (AMD EPYC, Intel Xeon)."]}